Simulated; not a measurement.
{"step": "Si• + HCl → Si–Cl + H", "site": "a dangling bond on Si, backed by three O", "place": "3.6 Å into the amorphous SiO₂ from interface 2, Si(001) under SiO₂", "stack": "SiO₂ on Si(001) (model 3)", "series": ["a molecule that passivates one dangling bond and frees an H atom (at H113, a dangling bond on Si, backed by three O) in a stack of SiO₂ on Si(001) (model 3), by the molecule", "the step X• + HCl → X–Cl + H (X is the site's own atom), at the dangling bonds in a stack of SiO₂ on Si(001) (model 3)", "X• + HCl → X–Cl + H (X is the site's own atom), at the dangling bond that H113 leaves in a stack of SiO₂ on Si(001) (model 3), and in stacks of the same bonding, by the channel's share of Ge"], "model": "The clean cell has 208 atoms and is 10.9 × 10.9 Å in the plane. It repeats 18 Å of Si and 12 Å of amorphous SiO₂, with no vacuum. In the plane the Si has r²SCAN's lattice constant (a = 5.444 Å). The film is one small, fully bonded network of about 2.2 g/cm³, which stands in for the glass. The channel's atoms with one, two and three bonds to O number 2, 5 and 2 at interface 1, and 2, 5 and 0 at interface 2. The cell is one of 48 networks that were annealed by switching bonds under a model of springs, with six H atoms on chosen sorts of site. The learned potential PET-MAD relaxed the lowest, and r²SCAN chose among eight for a low energy, a clean gap, a small field in the channel and a usual density. The cell was aged until 47 anneals and pushes with PET-MAD proposed nothing that r²SCAN put 0.01 eV lower. r²SCAN then relaxed its atoms and its period. A real interface has many local structures, and this is only one. The disorder of so small a cell leaves a built-in field of about 0.5 V/nm in the film, in HSE06, which shifts its levels with depth.", "method": "Plane-wave PAW DFT in our DFT code, with waves that fade out about a cutoff of 510 eV and end at 561, the one k-point (¼, ¼, ¼) and 0.01 eV of Gaussian smearing. A model of springs sketched routes for this step, with its possible partners and the sides from which they meet. A learned potential followed those, and proposed 3 routes. The meta-GGA r²SCAN took a single point at each one's top, and relaxed the ends of each, with all atoms free in a fixed lattice. It ran a climbing-image nudged elastic band of five inner images on 3 of them, and the one with about the lowest top is given, with a preference for the named bonds and for low ends. The screened hybrid HSE06 then relaxed that route's ends and band again. The values in the double range-separated hybrid HISS and the long-range corrected hybrid LC-ωPBE are single points on HSE06's structures. The values in r²SCAN+rVV10 and the GGA RPBE are single points on r²SCAN's structures. The periodic images of each stage's fitted dipole are removed by this study's own model of layered dielectrics. Every functional's start, top and end were solved with a search for lower electronic states. This is one step at one site of one model, and another mechanism can be lower. The energies have no vibrations, tunnelling or temperature.", "known_errors": "Against 10 measured activation energies of H₂'s reaction with dangling bonds and of the H's loss, with zero-point terms, HSE06 was 0.35 eV off on average (16% of their size). That missed our marks, but beat predicting no change between like cases. The others' mean misses were: HISS 0.36 eV (17%), r²SCAN 0.39 eV (18%). At the Si and Ge of a channel, its barriers counted from H₂ in the gas were on average 0.33 eV too low (21%), and its energies to free an H atom 0.48 eV too high (18%). Some of the measured barriers count from H₂ dissolved in the oxide, which could move that first error by 0.1 eV (6%) either way. Those are all in Si, SiGe, SiC or SiO₂, and no other material's, passivant's or step's energy was checked. In 162 cases drawn at random, a wider search from another seed found a top over 0.1 eV lower in r²SCAN for 11, by up to 1.05 eV (65% of its barrier). In 124 cases, VASP's r²SCAN barrier on the same structures differed by 0.01 eV on average (0.9%). A site alone was relaxed once from the clean stack's structure, with no search for lower forms. ", "notes": ["In HSE06 and r²SCAN the H that is given off ends bonded to Si1, and not as a free atom.", "In HSE06, HISS, LC-ωPBE, r²SCAN, r²SCAN+rVV10 and RPBE the end has spin or a change of bonds elsewhere in the stack. Its energy then depends on this thin cell, so no barrier or reaction energy uses it."], "conventions": "The reaction energy is the end's less the start's. Each is this route's own local minimum, with the reactants or the products side by side, and their lowest form can lie well under it. Atoms keep their numbers in the clean stack, but for added ones and the site's own H, which follow those, and z runs across the layers. Each near atom is given in one periodic image, so a bond may cross the cell's edge. An IAO charge is an atom's charge in our DFT code's intrinsic atomic orbitals.", "bonds_in_HSE06": {"broken": ["Si1–Si9", "Si112–H210", "Cl209–H210"], "formed": ["Si1–H210", "Si112–Cl209"]}, "barrier_eV": {"HSE06": 0.42, "HISS": 0.44, "LC-ωPBE": 0.41, "r²SCAN": 0.4, "r²SCAN+rVV10": 0.39, "RPBE": 0.44}, "eV over the neutral dangling bond alone and HCl in the gas": {"start": {"HSE06": -0.06, "HISS": -0.04, "LC-ωPBE": 0.09, "r²SCAN": -0.27, "r²SCAN+rVV10": -0.5, "RPBE": 0.16}, "top": {"HSE06": 0.36, "HISS": 0.39, "LC-ωPBE": 0.5, "r²SCAN": 0.13, "r²SCAN+rVV10": -0.11, "RPBE": 0.6}}, "eV over the neutral passivated site alone and a free H atom": {"start": {"HSE06": 0.31, "HISS": 0.42, "LC-ωPBE": 0.47, "r²SCAN": 0.16, "r²SCAN+rVV10": 0.11, "RPBE": 0.2}, "top": {"HSE06": 0.73, "HISS": 0.86, "LC-ωPBE": 0.88, "r²SCAN": 0.56, "r²SCAN+rVV10": 0.51, "RPBE": 0.64}}, "reaction_energy_between_the_separated_parts_eV": {"HSE06": -0.37, "HISS": -0.46, "LC-ωPBE": -0.38, "r²SCAN": -0.43, "r²SCAN+rVV10": -0.61, "RPBE": -0.04}, "agreement_of_the_functionals": {"spread_of_the_barrier": "0.05 eV, or 12% of HSE06's barrier"}, "paths": {"HSE06": {"distance_along_it_angstrom": [0.0, 1.16, 2.25, 3.41, 4.47, 5.62, 6.58], "uncorrected_energy_eV": [0.0, 0.07, 0.42, 0.0, -0.11, -0.45, -1.28], "lengths_angstrom": {"Si1–Si9": [2.33, 2.33, 2.34, 2.34, 2.34, 2.52, 3.24], "Si1–H210": [5.52, 5.34, 4.69, 3.89, 2.91, 1.74, 1.48], "Si112–Cl209": [3.22, 3.14, 2.45, 2.05, 2.03, 2.03, 2.03], "Si112–H210": [1.71, 1.66, 1.6, 2.31, 2.9, 3.78, 3.71], "Cl209–H210": [1.54, 1.56, 1.84, 2.44, 3.06, 3.98, 3.74]}}, "r²SCAN": {"distance_along_it_angstrom": [0.0, 0.94, 2.24, 3.35, 4.51, 5.51, 6.43], "uncorrected_energy_eV": [0.0, 0.04, 0.4, 0.0, -0.15, -0.4, -1.35], "lengths_angstrom": {"Si1–Si9": [2.33, 2.33, 2.34, 2.34, 2.34, 2.48, 3.24], "Si1–H210": [5.53, 5.41, 4.74, 3.97, 2.92, 1.87, 1.48], "Si112–Cl209": [3.25, 3.21, 2.48, 2.06, 2.03, 2.03, 2.03], "Si112–H210": [1.72, 1.67, 1.59, 2.23, 2.85, 3.65, 3.66], "Cl209–H210": [1.55, 1.58, 1.87, 2.36, 2.99, 3.88, 3.72]}}}, "hydrogen's_vibrations_in_r²SCAN": {"moving_atoms_with_all_others_held": ["H210"], "harmonic_modes_per_cm": {"start": [611, 735, 786], "top": [628, 859, 1560], "end": [794, 878, 2214]}, "note": "The top's unstable mode needs atoms that are held here, so it isn't among these, and the top's zero-point term keeps a mode too many.", "zero_point_energy_to_add_eV": {"barrier": {"H": 0.057, "D": 0.04}, "reverse_barrier": {"H": -0.052, "D": -0.037}, "reaction_energy": {"H": 0.109, "D": 0.077}}}, "rates": {"about": "Estimates as (kT/h) exp(−barrier/kT), with any zero-point term above, and with no entropy or tunnelling. They are for atoms that already lie as at that end, so the supply of a reactant isn't in them. A barrier under 0.15 eV has none, nor has a path with no top between its ends, or an end that is held or that lies over a dip. The isotope ratio is from the harmonic partition functions of the modes above. An error of 0.1 eV is a factor of 18 at 125 °C, and of 6 at 400 °C.", "forward at 125 °C": {"log10_per_second": {"HSE06": 6.9, "HISS": 6.6, "LC-ωPBE": 7.0, "r²SCAN": 7.1, "r²SCAN+rVV10": 7.3, "RPBE": 6.6}, "spread_in_decades": 0.7, "rate_over_that_with_D_for_every_moving_H": 0.7}, "forward at 400 °C": {"log10_per_second": {"HSE06": 9.6, "HISS": 9.4, "LC-ωPBE": 9.7, "r²SCAN": 9.7, "r²SCAN+rVV10": 9.8, "RPBE": 9.4}, "spread_in_decades": 0.4, "rate_over_that_with_D_for_every_moving_H": 0.8}}, "electrons_in_HSE06": {"gap of Si, eV": 1.13, "start": {"iao_charges": {"Cl209": -0.26, "H210": -0.01, "Si112": 1.62}, "hirshfeld_spins": {"Cl209": 0.4, "Si112": 0.3, "H210": 0.12}, "localised orbitals over the valence edge of Si": [{"eV": -1.68, "spin": "up", "filling": 1.0, "largest_shares": {"Cl209": 0.29, "H210": 0.22, "Si112": 0.13, "O151": 0.05}}, {"eV": 0.87, "spin": "down", "filling": 0.0, "largest_shares": {"Cl209": 0.35, "H210": 0.27, "Si112": 0.17}}]}, "top": {"iao_charges": {"Cl209": -0.23, "H210": -0.02, "Si112": 1.61}, "hirshfeld_spins": {"Cl209": 0.51, "H210": 0.22, "Si112": 0.14}, "localised orbitals over the valence edge of Si": [{"eV": -1.78, "spin": "up", "filling": 1.0, "largest_shares": {"Cl209": 0.37, "H210": 0.26, "O151": 0.06}}, {"eV": 1.05, "spin": "down", "filling": 0.0, "largest_shares": {"Cl209": 0.47, "H210": 0.32}}]}, "end": {"iao_charges": {"Cl209": -0.3, "H210": -0.15, "Si112": 1.68}, "hirshfeld_spins": {"Si9": 0.47}}}, "ends_in_HSE06": {"start": [{"atom": "Cl209", "bonds_angstrom": {"H210": 1.541}}, {"atom": "H210", "bonds_angstrom": {"Cl209": 1.541, "Si112": 1.708}, "bond_angles_degrees": [164.7]}, {"atom": "Si112", "bonds_angstrom": {"O195": 1.598, "O199": 1.604, "O151": 1.618, "H210": 1.708}, "bond_angles_degrees": [102.9, 107.7, 107.9, 109.3, 112.7, 115.4]}], "end": [{"atom": "Cl209", "bonds_angstrom": {"Si112": 2.029}}, {"atom": "H210", "bonds_angstrom": {"Si1": 1.477}}, {"atom": "Si112", "bonds_angstrom": {"O195": 1.605, "O199": 1.61, "O151": 1.625, "Cl209": 2.029}, "bond_angles_degrees": [107.3, 107.7, 109.1, 109.5, 110.5, 112.6]}]}, "near_atoms_in_HSE06_angstrom": {"start": {"H210": [-0.31, -0.06, -0.94], "Si112": [-1.04, -1.35, -0.09], "Cl209": [0.33, 0.83, -2.01], "O151": [0.13, -2.3, 0.49], "O199": [-2.02, -0.71, 1.02], "O178": [0.01, 2.83, 0.84], "O195": [-1.84, -2.12, -1.23], "O202": [2.26, 1.64, 1.24], "O143": [2.35, -1.82, -0.76], "Si130": [1.46, -3.03, -0.13], "O161": [2.0, -0.5, 2.79], "Si129": [-2.98, 0.11, 2.05], "Si120": [3.05, 0.44, 1.98], "Si133": [1.47, 3.02, 1.49], "O162": [-2.33, 2.92, -0.36], "Si142": [-1.06, 3.8, 0.1], "O154": [-2.13, 0.59, 3.32], "H111": [-0.72, 2.64, 3.27], "O163": [4.11, 0.14, -1.58], "O164": [1.02, -4.07, -1.26], "Si121": [-2.48, -2.66, -2.61], "Si4": [1.36, -1.2, 4.12], "H115": [-1.14, 2.36, -2.98], "O148": [-0.32, 4.52, -1.11], "O145": [-2.32, -1.54, -3.76], "Si1": [-1.28, 1.68, 4.22], "O187": [1.32, 3.33, 3.08], "O114": [-1.62, 3.08, -3.4], "O158": [2.14, 2.71, -3.79], "Si10": [0.25, 0.41, 5.47], "Si9": [-2.54, 3.0, 5.67]}, "top, those over 0.1 Å from the start": {"H210": [0.0, 0.0, 0.0], "Si112": [-0.98, -1.26, -0.09], "Cl209": [-0.32, 0.4, -1.77], "O199": [-2.09, -0.72, 0.95], "O195": [-1.75, -2.09, -1.24], "H115": [-1.16, 3.43, -2.71], "O148": [-0.38, 4.43, -1.21]}, "end, those over 0.1 Å from the start": {"H210": [0.08, 1.03, 2.49], "Cl209": [-0.22, 0.22, -1.16], "O161": [2.09, -0.54, 2.84], "H111": [-1.11, 2.81, 3.61], "O164": [0.93, -4.11, -1.23], "H115": [-1.17, 3.45, -2.73], "O148": [-0.42, 4.44, -1.25], "Si1": [-0.8, 1.37, 3.62], "O187": [1.21, 3.34, 3.09], "Si9": [-2.55, 3.06, 5.77]}}, "other_routes_in_r²SCAN": ["Its top lies 0.14 eV over the given one's.", "Its top lies 0.15 eV over the given one's."], "run_times": ["r²SCAN relaxation in our DFT code (208 atoms): 37 s on 16 vCPUs (AMD EPYC).", "r²SCAN single point with a search for lower states in our DFT code, 6 runs (207 to 209 atoms): 67 to 299 s each on 16 vCPUs (AMD EPYC, Intel Xeon, Intel Xeon Platinum 8259CL).", "sketches of the reaction's routes from a model of springs: 3 s on 2 vCPUs (AMD EPYC).", "searches for saddles and their ends with a learned potential, and not DFT (209 atoms): 86 s on one shared H100.", "r²SCAN single point in our DFT code, 3 runs (209 atoms): 45 to 76 s each on 16 vCPUs (AMD EPYC, Intel Xeon).", "r²SCAN relaxation of a reaction's end in our DFT code, 8 runs (207 to 209 atoms): 64 to 525 s each on 16 vCPUs (AMD EPYC, Intel Xeon).", "r²SCAN elastic band in our DFT code, 3 runs (209 atoms): 1,185 to 2,855 s each on 16 vCPUs (AMD EPYC, Intel Xeon).", "HSE06 relaxation in our DFT code (208 atoms): 17 s on one H200.", "HSE06 single point with a search for lower states in our DFT code, 2 runs (207 to 208 atoms): 27 to 31 s each on one H200.", "HSE06 relaxation of a reaction's end in our DFT code, 2 runs (209 atoms): 684 to 911 s each on 16 vCPUs (Intel Xeon, Intel Xeon 6975P-C).", "HSE06 elastic band in our DFT code (209 atoms): 5,864 s on 32 vCPUs (AMD EPYC).", "HSE06 single point with a search for lower states in our DFT code, 3 runs (208 to 209 atoms): 775 to 2,584 s each on 16 vCPUs (AMD EPYC, Intel Xeon).", "HSE06 single point with a search for lower states in our DFT code (209 atoms): 30 s on one H100.", "HSE06 relaxation of a reaction's end in our DFT code (207 atoms): 17 s on one H200.", "HSE06 relaxation of a reaction's end in our DFT code (208 atoms): 12 s on one H100.", "HISS single point with a search for lower states in our DFT code, 4 runs (208 to 209 atoms): 825 to 1,789 s each on 16 vCPUs (AMD EPYC, Intel Xeon).", "HISS single point with a search for lower states in our DFT code, 2 runs (207 to 208 atoms): 50 to 53 s each on one H200.", "RPBE single point with a search for lower states in our DFT code, 6 runs (207 to 209 atoms): 53 to 162 s each on 16 vCPUs (AMD EPYC, Intel Xeon 6975P-C).", "r²SCAN+rVV10 single point with a search for lower states in our DFT code, 6 runs (207 to 209 atoms): 80 to 240 s each on 16 vCPUs (AMD EPYC, Intel Xeon).", "LC-ωPBE single point with a search for lower states in our DFT code, 3 runs (208 to 209 atoms): 3,719 to 4,388 s each on 16 vCPUs (Intel Xeon).", "LC-ωPBE single point with a search for lower states in our DFT code, 2 runs (207 to 208 atoms): 52 to 59 s each on one H200.", "LC-ωPBE single point with a search for lower states in our DFT code (209 atoms): 61 s on one H100.", "r²SCAN displacements of hydrogen in our DFT code, 3 runs (209 atoms): 407 to 557 s each on 16 vCPUs (AMD EPYC 9755, Intel Xeon, Intel Xeon Platinum 8488C)."]}